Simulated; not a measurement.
{"formula": "AgInSiSe4", "space_group": "I-4", "property": "relaxed structure and formation energy", "method": {"name": "r²SCAN+rVV10", "program": "dft", "known_error": "On compounds with a large volume per atom in our tests, it missed measured formation enthalpies by 0.06 eV per atom and volumes by 1.7% on average. Its competing phases and elements may have used one too. Put on one zero, their energies agreed within 0.13 meV per atom in nine of ten, but about one magnetic run in fifty ended in another state."}, "notes": ["A learned potential took the relaxation's first steps, and DFT finished it. No distortion of lower symmetry was looked for, except any that an order of spins or orbitals brings, so the crystal may be unstable against one.", "The hull is built from a list of measured and predicted phases of these elements, in the same method. Most of those were relaxed by a learned potential and then loosely by DFT, which in a few left the potential's cell as it was.", "In our tests the cohesive energies of 22 transition metals missed by 0.4 eV per atom on average, and a compound carries its elements' errors in proportion.", "The formation energy is relative to fcc Ag, fcc In, diamond Si and trigonal Se.", "Our list of phases has no other structure of this formula, so none was compared.", "r²SCAN+rVV10 puts Cu's and Ag's filled d levels too high, so such a compound's gap is typically 0.6 to 1.1 eV too narrow, and can close."], "structure": {"cell": {"a": 6.045, "c": 10.284}, "sites": [["Ag", "2a", 0, 0, 0], ["In", "2b", 0, 0, 0.5], ["Si", "2c", 0, 0.5, 0.25], ["Se", "8g", 0.234, 0.2617, 0.3536]], "relaxed_in": "r²SCAN+rVV10", "before_relaxation": {"source": "a calculated one from the Alexandria database", "space_group": "I-4", "cell": {"a": 6.159, "c": 10.478}, "sites": [["Ag", "2a", 0, 0, 0], ["In", "2b", 0, 0, 0.5], ["Si", "2c", 0, 0.5, 0.25], ["Se", "8g", 0.2309, 0.2651, 0.3548]]}}, "values": {"formation_energy_eV_per_atom": -0.504, "energy_above_hull_meV_per_atom": 12, "cohesive_energy_eV_per_atom": 3.57, "band_gap_eV": 1.79, "gap_is_direct": false, "least_direct_gap_eV": 1.91, "density_g_per_cm3": 5.01, "volume_Å3_per_atom": 26.84, "magnetic_order": "none", "dimensions_of_bonding": 3, "is_polar": false, "nearest_neighbours_Å": {"Si–Se": 2.28, "In–Se": 2.6, "Ag–Se": 2.63}, "neighbours": {"Ag": "4 Se at 2.63 Å [AgSe₄ tetrahedron]", "In": "4 Se at 2.60 Å [InSe₄ tetrahedron]", "Si": "4 Se at 2.28 Å [SiSe₄ tetrahedron, angles 103 to 124°]", "Se": "1 Si at 2.28 Å, 1 In at 2.60 Å and 1 Ag at 2.63 Å"}, "shortest_distances_of_other_pairs_Å": {"Ag–Si": 3.97, "In–Si": 3.97}, "lowest_mixture_of_other_formulas": [{"formula": "Ag2In2SiSe6", "space_group": "Cc", "share_of_atoms": 0.786, "formation_energy_eV_per_atom": -0.519, "structure_is_from": "the Materials Project"}, {"formula": "SiSe2", "space_group": "P2_1/c", "share_of_atoms": 0.214, "formation_energy_eV_per_atom": -0.504, "structure_is_by_analogy": true}], "energy_above_that_mixture_meV_per_atom": 12}, "notes_on_the_results": {"notes": ["Through its 4 Se, Ag shares corners with 4 In and 4 Si. Through its 4 Se, In shares corners with 4 Ag and 4 Si. Through its 4 Se, Si shares corners with 4 Ag and 4 In.", "The SiSe₂ in the mixture lies 15 meV per atom below a measured form, which is in space group Ibam (COD 2107125).", "No moments survive from a start with parallel spins.", "The band gap is indirect, from the zone-boundary point k = (0.5, 0.5, 0) to Γ. The least direct gap lies at Γ. Here k is in the reciprocal axes of the conventional cell."]}, "run_times": {"relaxation_and_ground_state": ["The learned potential PET-MAD, first guess at the structure, which DFT may not use (7 atoms): 10 s on 4 vCPUs (AMD EPYC).", "r²SCAN+rVV10 single point, 2 runs (7 atoms): 14 s (4×4×4 k-mesh, spin-polarised) and 17 s (6×6×6 k-mesh) on 4 vCPUs (AMD EPYC).", "r²SCAN+rVV10 relaxation (7 atoms, 4×4×4 k-mesh, 6 steps): 20 s on 4 vCPUs (AMD EPYC).", "r²SCAN+rVV10 single point with band energies, 2 runs (7 atoms, 4×4×4 k-mesh): 12 s (bands at 8 k-points) and 18 s (bands at 62 k-points) on 4 vCPUs (AMD EPYC).", "Together these used 6.1 vCPU-minutes."]}}